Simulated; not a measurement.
{"formula": "La2Mn2Cu15", "space_group": "R-3m", "property": "electric field gradients and quadrupole couplings", "method": {"name": "r²SCAN", "program": "dft", "known_error": "In our tests on 74 crystals, none a known magnet or with a U, 83 quadrupole couplings lay typically 10% from the measured ones, but small ones can be far off, and in four salts with nearly degenerate d orbitals Fe's Mössbauer splittings were mostly 1.6 to 3 times too large."}, "notes": ["The gradients are for atoms at rest. Vzz is the tensor's principal value of largest size. A coupling is the size of eQVzz/h, for the isotope's tabulated quadrupole moment Q (Stone, IAEA, INDC(NDS)-0833, 2021). A site's number counts its element's sites in the structure's order.", "The gradients are those of the magnetic state, whose order, uneven filling of the orbitals or slight distortion can give a site a gradient or an asymmetry that the structure's symmetry forbids. Where it makes a site's atoms differ, the largest is given. An NQR line leaves out the hyperfine field of that order, which would split it.", "The remaining notes are on the crystal's structure and ground state.", "r²SCAN can give a metal moments that are too large, or that the real one lacks, and can choose the wrong order."], "caution": "Some of these results are doubtful; see the notes after them.", "structure": {"cell": {"a": 8.609, "c": 12.716}, "sites": [["La", "6c", 0, 0, 0.3469], ["Mn", "6c", 0, 0, 0.0963], ["Cu", "9d", 0.5, 0, 0.5], ["Cu", "18f", 0.2905, 0, 0], ["Cu", "18h", 0.1646, 0.8354, 0.1776]], "relaxed_in": "r²SCAN", "starting_structure": "a calculated one from the Alexandria database"}, "values": {"sites": {"La": {"Vzz_1e21_V_per_m2": 3.51, "asymmetry": 0.0, "isotope": "139La", "quadrupole_coupling_size_MHz": 17.5, "highest_NQR_line_MHz": 3.74}, "Mn": {"Vzz_1e21_V_per_m2": 3.97, "asymmetry": 0.0, "isotope": "55Mn", "quadrupole_coupling_size_MHz": 31.7, "highest_NQR_line_MHz": 9.51}, "Cu1": {"Vzz_1e21_V_per_m2": 1.98, "asymmetry": 0.18, "Vzz_axis": "at 59° to its shortest bond (to Cu)", "isotope": "63Cu", "quadrupole_coupling_size_MHz": 10.5, "highest_NQR_line_MHz": 5.29}, "Cu2": {"Vzz_1e21_V_per_m2": -3.66, "asymmetry": 0.11, "Vzz_axis": "at 21° to its shortest bond (to Cu)", "isotope": "63Cu", "quadrupole_coupling_size_MHz": 19.5, "highest_NQR_line_MHz": 9.75}, "Cu3": {"Vzz_1e21_V_per_m2": -3.56, "asymmetry": 0.74, "Vzz_axis": "at right angles to c", "isotope": "63Cu", "quadrupole_coupling_size_MHz": 18.9, "highest_NQR_line_MHz": 10.3}}}, "ground_state": {"method": "r²SCAN", "program": "dft", "energy_above_hull_meV_per_atom": 22, "magnetic_order": "antiferromagnetic"}, "notes_on_the_results": {"notes": ["By Löwdin's projections, Cu1's d orbitals hold 9.75 electrons, and dxy + dx²−y² − (dxz + dyz)/2 − dz² is +0.01, with z along the axis of Vzz; Cu2's d orbitals hold 9.77 electrons, and dxy + dx²−y² − (dxz + dyz)/2 − dz² is 0.00, with z along the axis of Vzz; Cu3's d orbitals hold 9.75 electrons, and dxy + dx²−y² − (dxz + dyz)/2 − dz² is 0.00, with z along the axis of Vzz. These counts move charge from anions to cations, so they compare only between sites with like neighbours, and to about 0.03 electron. A positive imbalance makes Vzz more positive, but uneven p orbitals, which aren't counted, often outweigh it.", "At La and Mn, a coarser mesh of k-points may change the gradient by up to a quarter, or by 0.04 × 10²¹ V/m² where it is small."]}, "run_times": {"this_property": ["r²SCAN single point with electric field gradients, 2 runs (19 atoms, spin-polarised): 3.7 min (400 k-points) and 6.2 min (864 k-points) on 16 vCPUs (Intel Xeon).", "r²SCAN single point (19 atoms, 400 k-points, spin-polarised): 6.7 min on 16 vCPUs (Intel Xeon).", "Together these used 4.4 vCPU-hours."]}}